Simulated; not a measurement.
{"formula": "HoAsO4", "space_group": "I4_1/amd", "property": "point defect", "of": {"defect": "As on Ho's site"}, "method": {"name": "HSE06 supercell at one k-point, with the atoms held where r²SCAN left them after a search in PBEsol, and corrected for its size", "program": "VASP 6.6.1, with our DFT code for the band gap and the permittivities, and pydefect 0.10.1 for the correction"}, "notes": ["Charges from +2 to 0 were calculated, in a supercell of 72 atoms whose images lie 9.9 Å apart. There, at one mean-value k-point, away from Γ, VASP relaxed twelve defect structures with PBEsol, and then, with r²SCAN, the best at each charge that the defect held. A relaxation stops, often at its first step in the second functional, once it is predicted to gain under 4 meV more in the first or 8 meV in the second, and that gain is counted. One that runs out of steps may have up to 50 meV left. The size correction (after Kumagai and Oba) uses a static permittivity of 8.8 to 10.1 by axis.", "Only the nearest neighbours are listed, so longer bonds may be left out.", "The remaining notes are on the crystal's structure and ground state.", "Ho is calculated as trivalent, with its 4f electrons held in the core, so their moment and levels are left out. Its PAW file is pslibrary's, regenerated with an added f projector that was set by agreement with VASP.", "The gap in r²SCAN is usually too narrow, but the 4f levels that are left out, above all Pr's and Tb's, can really lie inside a wide gap, and make the real one narrower still."], "caution": "Some of these results are doubtful; see the notes after them.", "values": {"host_band_gap_eV": 6.07, "stable_charges": [2, 1, 0], "further_charges_may_be_stable": true, "transition_levels": [{"charges": "+2/+1", "above_valence_band_eV": 0.63, "below_conduction_band_eV": 5.44}, {"charges": "+1/0", "above_valence_band_eV": 0.87, "below_conduction_band_eV": 5.21}]}, "structure": {"origin_choice": 2, "cell": {"a": 7.027, "c": 6.264}, "sites": [["Ho", "4a", 0, 0.75, 0.125], ["As", "4b", 0, 0.25, 0.375], ["O", "16h", 0, 0.068, 0.1995]], "relaxed_in": "r²SCAN", "starting_structure": "a calculated one from the Materials Project"}, "ground_state": {"method": "r²SCAN", "program": "our DFT code", "energy_above_hull_meV_per_atom": 0, "magnetic_order_without_4f_moments": "none"}, "notes_on_the_results": {"notes": ["VASP then ran HSE06 on three of the defect's structures and on the perfect cell, with the atoms held. Those are the states that were stable in r²SCAN or might become so, and the hybrid hasn't tested any other charge. The valence-band top is the perfect cell's highest level, moved by r²SCAN's step from its k-point to the true top, and the gap of 6.1 eV is HSE06's by our DFT code. The 4f electrons of Ho are held in the core, so any band edge, level or trapping that they would bring is left out.", "As the Fermi level rises through the gap, the defect's charge goes from +2 to +1, then 0. (+2/+1) lies 0.63 eV above the valence-band top and 5.44 eV below the conduction-band bottom. (+1/0) lies 0.87 eV above the valence-band top and 5.21 eV below the conduction-band bottom. No negative state was found to be stable in the gap.", "Counting from the valence-band top, the study from r²SCAN's energies, in the same gap, has (+2/+1) at 0.73 eV; (+1/0) at 1.11 eV.", "At a charge of +2, it has 7 O at 1.91 to 2.48 Å, where Ho had 8 O at 2.28 to 2.40 Å (of which 1 O is now 2.81 Å away), and lies 0.3 Å off the site. At a charge of +1, with one unpaired electron and 56% of the atoms' spin on one As and three O, it has 7 O at 2.00 to 2.59 Å, where Ho had 8 O at 2.28 to 2.40 Å (of which 1 O is now 2.78 Å away), and lies 0.3 Å off the site. At a charge of 0, it has 7 O at 2.05 to 2.57 Å, where Ho had 8 O at 2.28 to 2.40 Å (of which 1 O is now 2.78 Å away), and lies 0.3 Å off the site.", "No run was made at a negative charge, since the search stops where PBEsol shows no level of the defect's own for more electrons, so such a state isn't ruled out.", "In the study in r²SCAN, the last hole at a charge of +2 is bound hardly more deeply, if at all, than one that traps itself in the perfect crystal, which gains 0.62 eV with its self-interaction avoided. So it may belong or pass to the host, and that charge may not be stable. HSE06 often makes so wide a gap too narrow, by a few tenths of an eV or, in the widest, by over 2 eV, so levels may lie further from one edge or both than is given, and one just inside the true gap may be missed.", "The remaining notes are on the crystal's structure and ground state.", "Only estimates put some other structures of this formula higher, so one may still be lower. They rest partly on a stored DFT result in our DFT code's r²SCAN+rVV10, shifted by a fit to the scale of our DFT code's r²SCAN, and partly on a structure that a learned potential relaxed, and DFT didn't."], "on_the_method": {"known_error": "This sort of defect wasn't checked systematically, but donors' levels deeper than 0.1 eV were 0.3 eV from measured ones on average, and anion vacancies' 0.5 eV."}}, "run_times": {"this_property": ["Our DFT code, r²SCAN single point (12 atoms, 4×4×4 k-mesh): 6 s on 4 vCPUs (AMD EPYC).", "Our DFT code, HSE06 single point with band energies (12 atoms, 32 k-points, bands at 2 k-points): 26 s on 16 vCPUs (AMD EPYC).", "Our DFT code, r²SCAN single point with band energies (12 atoms, 5×5×5 k-mesh, bands at 4 k-points): 6 s on 4 vCPUs (AMD EPYC).", "Our DFT code, r²SCAN DFPT Γ-point phonons, permittivity and Born charges with their ground state (12 atoms, 4×4×4 k-mesh, 4×4×4 k-mesh for the field's response in a reduced basis, 8×8×8 k-mesh for the sum of the electric susceptibility): 3.0 min on 16 vCPUs (AMD EPYC).", "pydefect, finite-size charge corrections, 11 runs: 2 to 3 s each on 4 vCPUs (AMD EPYC), summing to 25 s.", "Its runs, timed or not, include those on the perfect crystal, and the semilocal search for the defect's structures."]}}